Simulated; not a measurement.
{"formula": "La2Rh2Au3", "space_group": "C2/m", "property": "plasma frequency and Fermi velocity", "method": {"name": "r²SCAN", "program": "The DFT code and BoltzTraP2 26.3.1", "known_error": "In our tests on 28 metals, its plasma frequencies missed the measured ones by 13% in the median and were mostly too high, most of all in the magnets Fe and FeSn, at 1.7 and 2.6 times the measured."}, "notes": ["BoltzTraP2 interpolated the bands from 7641 irreducible k-points. The sums over the Fermi surface are at 300 K, without spin–orbit coupling. The plasma frequency is Drude's, unscreened. All electrons are taken to have one mean free path λ, which isn't calculated. Correlations that make electrons heavier are left out."], "values": {"plasma_frequency_eV": 3.1, "rms_fermi_velocity_1e5_m_per_s": 4.24, "resistivity_times_mean_free_path_1e-16_ohm_m2": 23.6, "lowest_plasma_frequency_eV": 2.65, "highest_plasma_frequency_eV": 3.58, "resistivity_times_mean_free_path_along_best_axis_1e-16_ohm_m2": 19.4, "resistivity_times_mean_free_path_along_worst_axis_1e-16_ohm_m2": 29.9}, "structure": {"cell": {"a": 9.619, "b": 4.275, "c": 7.275, "beta": 97.34}, "sites": [["La", "4i", 0.3698, 0, 0.6756], ["Rh", "4i", 0.0894, 0, 0.6516], ["Au", "2a", 0, 0, 0], ["Au", "4i", 0.3133, 0, 0.1136]], "relaxed_in": "r²SCAN", "starting_structure": "a calculated one from the Alexandria database"}, "ground_state": {"method": "r²SCAN", "program": "dft", "energy_above_hull_meV_per_atom": 77, "magnetic_order": "none"}, "notes_on_the_results": {"notes": ["The plasma frequency is 3.58 eV along b, 2.99 at 5° from the normal to the ab plane and 2.65 at 5° from a, with a root mean square of 3.10. On their own k-mesh, these sums have 0.43 states per eV and atom at the Fermi level.", "The resistivity times λ is 19.4 × 10⁻¹⁶ Ω m² along b, 23.8 at 3° from c and 29.9 at 3° from the normal to the bc plane, with a harmonic mean of 23.6."]}, "run_times": {"this_property": ["r²SCAN single point with band energies, 15 runs (7 atoms, 320 k-points): from 11 s (bands at 320 k-points) to 37 s (bands at 1,274 k-points) on 16 vCPUs, summing to 5.0 min.", "BoltzTraP2, band interpolation and Boltzmann transport, 4 runs (7 atoms, 5 bands): from 3 s (164 irreducible k-points) to 37 s (2,798 irreducible k-points) on 4 vCPUs (AMD EPYC), summing to 51 s.", "BoltzTraP2, band interpolation and Boltzmann transport (7 atoms, 5 bands, 7,641 irreducible k-points): 3.1 min on 32 vCPUs (Intel Xeon).", "Together these used 3.0 vCPU-hours."]}}